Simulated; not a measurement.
{"formula": "TlBiMnCl6", "space_group": "P-31c", "property": "refractive index and optical absorption", "method": {"name": "r²SCAN+U+rVV10 by independent particles, moved to HSE06's gap, without excitons, local fields, phonons or spin–orbit coupling", "program": "dft", "known_error": "We have no test on magnets, and in our tests on 54 other crystals with direct gaps over 1.2 eV, it missed the refractive index measured below the gap by 3% on average."}, "notes": ["In a magnet one shift for all transitions is crude, and those within an ion's own shell, which colour many such crystals, are missing. If p, d or f levels of Tl and Bi form a band edge, spin–orbit coupling mixes them, which can brighten a weak or forbidden transition, though not one that parity forbids.", "Spin–orbit coupling, which is left out, narrows the band gap by an estimated 1.03 eV, and may move the onsets by as much.", "The onsets share the error of HSE06's gap. In our tests on 44 magnetic insulators of 3d metals, HSE06 missed the measured gap, mostly an edge of absorption, by 0.7 eV on average, and was usually too wide.", "The remaining notes are on the crystal's structure and ground state.", "In our tests on five chlorides and bromides, the gap in r²SCAN with a U was up to 1.5 eV too narrow.", "With spin–orbit coupling a gap in r²SCAN+U+rVV10 is usually too narrow, so it needn't be nearer the real one than the gap without.", "r²SCAN+U+rVV10 can choose the wrong magnetic order, or give one to a crystal that really has none."], "caution": "Some of these results are doubtful; see the notes after them.", "values": {"refractive_index_at_long_wavelengths": 1.95, "electronic_permittivity": 3.8, "refractive_index_at_589_nm": 2.02, "refractive_index_at_589_nm_by_polarisation": {"across c": 2.03, "along c": 1.99}, "birefringence_at_long_wavelengths": 0.031, "birefringence_at_589_nm": 0.035, "abbe_number": 20, "onset_of_direct_absorption_at_1_per_μm_eV": 4.37, "onset_above_band_gap_eV": 0.06, "onset_of_direct_absorption_at_10_per_μm_eV": 4.56, "direct_absorption_at_589_nm_per_μm": 0, "efficiency_of_an_ideal_solar_cell_0.5_μm_thick_by_direct_absorption_percent": 0.0}, "structure": {"cell": {"a": 6.865, "c": 13.297}, "sites": [["Tl", "2b", 0, 0, 0], ["Bi", "2c", "1/3", "2/3", 0.25], ["Mn", "2d", "2/3", "1/3", 0.25], ["Cl", "12i", 0.0191, 0.3839, 0.637]], "relaxed_in": "r²SCAN+U+rVV10 (U = 1.7 eV on Mn)", "starting_structure": "a calculated one from the Alexandria database"}, "ground_state": {"method": "r²SCAN+U+rVV10", "program": "dft", "energy_above_hull_meV_per_atom": 29, "magnetic_order": "antiferromagnetic", "kind_of_order_is_decided_in_this_method": false}, "notes_on_the_results": {"notes": ["Every transition is moved up by 0.52 eV, which makes the least direct gap 4.33 eV, as in HSE06. That is also its band gap, to within 0.02 eV.", "The transition across r²SCAN+U+rVV10's least direct gap is forbidden or nearly so: its Kane energy 2|p|²/m is under 0.01 eV. The first transition at that point whose mean Kane energy is 1 eV or more lies 0.51 eV higher.", "The polarisations' onsets lie close together: their spread, from where one reaches 1 per μm to where all do, is 0.07 eV.", "Up to 11 eV, the mean ε₂, smoothed by 0.1 eV, has peaks of 5.3 at 5.2 eV and 6.6 at 6.6 eV.", "The order of its spins splits polarisations that the given structure makes alike, so the spread of the onsets is unsure, and the birefringence may owe something to that order.", "The remaining notes are on the crystal's structure and ground state.", "The magnetic order is undecided, since the lowest states are too close to rank with confidence.", "The gap depends on the order: in r²SCAN+U+rVV10 and on the same k-points, another state, with a net moment of 5.0 μB per formula unit, has a gap that is 0.20 eV narrower.", "The ground state's band edges weren't searched for again with spin–orbit coupling, so its gap with that may be too wide."]}, "run_times": {"this_property": ["HSE06 single point with band energies (36 atoms, 6 k-points, bands at 11 k-points, spin-polarised): 4.0 min on 32 vCPUs (Intel Xeon).", "r²SCAN+U+rVV10 single point with independent-particle optics (36 atoms, 54 k-points, 379 bands, k·p interpolation between the k-points, spin-polarised): 9.4 min on 16 vCPUs (Intel Xeon).", "r²SCAN+U+rVV10 single point with independent-particle optics (36 atoms, 54 k-points, 1 k-point for the optics, 111 empty bands, spin-polarised): 2.9 min on 16 vCPUs (Intel Xeon).", "Together these used 5.5 vCPU-hours."]}}